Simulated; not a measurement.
{"formula": "Y2NiAl6Si4", "space_group": "R-3m", "property": "optical response and colour of a metal", "method": {"name": "r²SCAN", "program": "dft", "known_error": "In our tests on 21 metals, its reflectance near 633 nm missed the measured one by 4 percentage points in the median, but by 19 to 28 in copper, TiN and AuAl₂, and in an earlier test by 38 in VN."}, "notes": ["The spectrum is that of independent particles, without local fields or spin–orbit coupling. The free electrons' damping isn't calculated, but taken as 0.1 eV. The transitions between bands are smeared by 0.1 eV, and their lifetimes, which would smooth peaks and dips, are left out.", "A reflectance is a flat surface's at normal incidence, and the colour is that of its mirror reflection in daylight. They and ε are means over polarisations. The film is free-standing and has that mean ε, and the sunlight is AM1.5G. The sphere is far smaller than the wavelength, and a value for a range is a mean over photon energy. The dip is the lowest clear local minimum from 390 to 750 nm, and its place is only rough.", "The lowest plasmon is taken as the first energy at which ε₁ rises through zero with an ε₂ under 2, or under 5 if that zero is sharp. The strongest peak of energy loss can lie far higher. Over 8 eV ε₁ often grazes zero, so the plasmon can be many eV wide, and another zero could have counted. Its energy hasn't been tested against measurement."], "structure": {"cell": {"a": 4.095, "c": 50.591}, "sites": [["Y", "6c", 0, 0, 0.4325], ["Ni", "3a", 0, 0, 0], ["Al", "6c", 0, 0, 0.047], ["Al", "6c", 0, 0, 0.1847], ["Al", "6c", 0, 0, 0.3201], ["Si", "6c", 0, 0, 0.1346], ["Si", "6c", 0, 0, 0.2678]], "relaxed_in": "r²SCAN", "starting_structure": "a calculated one, made by putting other elements into a structure from the Materials Project or the Crystallography Open Database and relaxing it with the learned potential PET-OMat"}, "values": {"unscreened_plasma_energy_of_free_electrons_eV": 3.78, "least_unscreened_plasma_energy_over_polarisations_eV": 2.25, "polarisation_of_plasmon_and_onset": "across c", "lowest_plasmon_eV": 15.77, "interband_onset_eV": null, "reflectance_percent": {"450 nm": 46, "550 nm": 48, "633 nm": 54, "650 nm": 53}, "permittivity_at_633_nm": {"ε1": 5.4, "ε2": 24}, "dip_in_reflectance": {"wavelength_nm": 510, "reflectance_percent": 45}, "interband_ε2": {"0.5 eV": 15, "0.75 eV": 22, "1 eV": 19, "1.25 eV": 17, "1.5 eV": 18, "2 eV": 23, "3 eV": 17, "5 eV": 11}, "colour_CIELAB": {"L*": 75, "a*": 4, "b*": 3, "C*": 6}, "sunlight_absorbed_by_an_opaque_piece_percent": 49, "daylight_through_a_10_nm_film_percent": 25, "width_of_hyperbolic_range_eV": 0.06, "absorption_of_a_small_sphere_in_water_um2_per_um3": {"400 to 700 nm": 12, "700 to 1350 nm": 5.3}, "mean_interband_ε2_from_800_to_2500_nm": 19}, "ground_state": {"method": "r²SCAN", "program": "dft", "energy_above_hull_meV_per_atom": 0, "magnetic_order": "none"}, "notes_on_the_results": {"notes": ["The free electrons' plasma energy is 3.78 eV (4.3 across c and 2.2 along c). The plasmon is given for light polarised across c, where the crystal conducts best. That polarisation's ε₁ first rises through zero at 1.10 eV, but with an ε₂ of 14 that is too damped to count as a plasmon. The lowest zero that is sharp, or has little loss, is the plasmon at 15.77 eV.", "Up to 8 eV, the mean ε₂ of the transitions between bands has local peaks of 22 at 0.8 eV, 24 at 1.9 eV and 18 at 3.9 eV. For light polarised across c, the ε₂ of the transitions between bands is already over 1 at 0.3 eV, the lowest energy that is looked at, so no onset is given. A clear window, in which it stays under 1 just above the plasmon, is looked for only where the plasmon lies under 5 eV.", "At 633 nm, depending on the polarisation, it reflects 55% across c and 51% along c, a contrast of 4 points.", "Between 0.5 and 5 eV, a small sphere of it in water absorbs with its most prominent peak at 1.13 eV, where its cross-section for each volume is 6.2 μm² per μm³ and ε is 1.1 + 14i for the polarisation that absorbs most. By 5 eV that cross-section has risen further, to 41. The sphere's plasmon needs ε₁ near −3.5 and a small ε₂.", "From 0.49 eV to 0.55 eV the crystal is hyperbolic: ε₁ is negative for one polarisation and positive for another, and in both larger in size than ε₂. The loss matters least at 0.53 eV, where ε is −33 + 29i across c and 22 + 20i along c. Its lower end is set by the positive ε₁, and just beyond it ε is 19 + 19i along c. Its upper end is set by the negative ε₁, and just beyond it ε is −27 + 29i across c."]}, "run_times": {"this_property": ["r²SCAN single point with independent-particle optics (13 atoms, 242 k-points, 121-point k-mesh for the optics, 126 bands, k·p interpolation between the k-points): 79 s on 4 vCPUs (AMD EPYC)."]}}